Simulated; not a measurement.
{"step": "MoOCl* → MoO* + Cl*", "face": "Mo₃Si(110)", "about": "Part of a network of reactions for the thermal atomic layer deposition of Mo3Si on itself. The slab was cut from the crystal at rev-vdW-DF2's lattice (a = 4.891 Å), and is 6.7 Å thick, with its lowest 44% of atoms held and Si outermost. In rev-vdW-DF2 it had the lowest surface energy of 15 endings of 5 low-index faces that aren't polar, each in its smallest cell, at chemical potentials midway between those of the film's equilibria with its two neighbouring solids. In rev-vdW-DF2's tests of this slab with Cl, CO and an adatom, a finer k-mesh than the energies' moved an energy of adsorption by up to 0.008 eV (0.5%), a wider cell (where the site was the same) by 0.005 eV (0.3%), and more held layers by 0.05 eV (3.1%), where the percentages are of those energies' mean size.", "method": "Plane-wave PAW DFT in our DFT code. rev-vdW-DF2 made the structures and vibrations, from starts that learned potentials proposed, and r²SCAN+rVV10, optB88-vdW and RPBE are single points on those structures. optB88-vdW is close kin to rev-vdW-DF2, so their agreement shows little, and RPBE has no dispersion, so it binds large fragments too weakly. A star marks what is adsorbed. Each fragment is alone in its cell on a clean face, where a film that grows is crowded and rough. Energies are electronic, with no zero-point energy unless they say so. The slab is Mo48Si24, with its lowest 32 atoms held, in a cell of 1.35 nm² by 22.5 Å, with a dipole correction. Its k-mesh is 2×2 shifted for structures and 3×3 shifted for energies, which are extrapolated from a Gaussian smearing of 0.2 eV. Each energy had a search for lower electronic states. rev-vdW-DF2's also tested for a magnet, and the other methods have spin only where it found one. Wavenumbers are with the slab held still, so by the reduced mass the stretch of a bond to one of its atoms is too low, by up to about half where that atom is much the lighter. Reactants and products are each at their lowest found, and apart, from runs that aren't among those timed here. Atoms count as bonded within 1.22 times the sum of their covalent radii plus 0.1 Å, and hollows of different stacking aren't told apart.", "search": "The learned potential PET-MAD began 18 scans and 40 guesses with the bonds half made, and refined the lowest, which it also tried at 24 other places. Another learned potential climbed from 32 copies of the lowest tops. DFT tried 3 of the lowest paths, and a lower one may exist. Moves between sites and conformers are taken to be faster than the step. One calculator jumped between all these structures, which is the likely cause of any warning on its trajectory's energy.", "known_errors": ["Against 15 barriers of small molecules on Ru, Rh, Ir and NiAl, derived from measurements (three are those of functionals that match molecular beams, one of them RPBE), the mean absolute error was 0.41 eV (46% of the mean size) in rev-vdW-DF2, 0.50 (55%) in r²SCAN+rVV10, 0.35 (39%) in optB88-vdW and 0.16 (18%) in RPBE. On average rev-vdW-DF2 put the 7 from the gas 0.56 eV (77%) too low, the 5 splittings on the surface 0.29 eV (31%) too low and the 3 recombinations 0.28 eV (22%) too high. In rev-vdW-DF2, 29 differences between them of over 0.2 eV (0.87 on average) were 58% off, and 86% had the right sign. So rev-vdW-DF2 missed our pass mark (0.2 eV and 25%, with differences under 50% off and 85% right in sign). RPBE met it. Trends between faces are barely tested. No measured case had a halogen, a precursor or a large ligand, or was on Mo or a silicide.", "In all 26 whole reactions that were checked against tabulated enthalpies (of metal halides, carbonyls and RuO₄), all four methods put the way from the gaseous precursor to the film too far uphill, by a mean 1.6 to 1.9 eV a molecule (47% to 57% of the mean size). Their spread doesn't show this error, and how it's shared among the steps is unknown.", "A random 162 steps were searched again on PET-MAD alone, about three times as hard and from another seed. In rev-vdW-DF2 its top was over 0.1 eV lower (about 14% of a typical barrier) in 24, and that much higher in 11. Only 10 of the lower ones were converged saddles that lead to the products, and those were at most 0.5 eV lower.", "As a test of the program alone, VASP made r²SCAN+rVV10 single points on the same structures for 1099 steps of smaller fragments without spin. Its barriers differed from our DFT code's by a mean 0.004 eV (0.6% of their mean size), and by at most 0.03."], "outcome": "The top is a saddle that was converged on DFT's forces, with a negative curvature along its mode. DFT relaxations from its two sides gave the structures before and after it. Those could stop at 0.05 eV/Å, so either may be a shelf and no true minimum.", "top_above_the_reactants_eV": {"r²SCAN+rVV10": 0.97, "optB88-vdW": 0.89, "RPBE": 1.02}, "reaction_energy_eV": {"rev-vdW-DF2": 0.6, "r²SCAN+rVV10": 0.75, "optB88-vdW": 0.62, "RPBE": 0.63, "range": "0.15 eV, 23% of their mean size (0.15 eV without RPBE)", "signs": "agree"}, "rates": {"about": "By transition-state theory, at kT/h over the highest in free energy of the top and the two sides, with no tunnelling, diffusion or count of equivalent paths. Where two fragments meet, a constant is per site, and is to be multiplied by both coverages. The adsorbate's atoms vibrate harmonically on a rigid slab, with imaginary modes and those under 50 cm⁻¹ raised to that, which understates the entropy of what is loosely bound.", "°C": [200, 300, 400], "forward": {"rev-vdW-DF2_zero_point_change_to_the_top_eV": -0.01, "rev-vdW-DF2_prefactor_over_the_top_at_300_°C_per_s": "1.8e+12", "log10_rate_constant_per_s": {"rev-vdW-DF2": [3.1, 4.7, 5.9], "r²SCAN+rVV10": [2.0, 3.8, 5.1], "optB88-vdW": [2.9, 4.6, 5.7], "RPBE": [1.5, 3.4, 4.7], "range": [1.6, 1.3, 1.2], "range_without_RPBE": [1.1, 0.9, 0.8]}}, "backward": {"rev-vdW-DF2_zero_point_change_to_the_top_eV": -0.02, "rev-vdW-DF2_prefactor_over_the_top_at_300_°C_per_s": "3.2e+12", "log10_rate_constant_per_s": {"rev-vdW-DF2": [9.8, 10.2, 10.6], "r²SCAN+rVV10": [10.2, 10.6, 10.9], "optB88-vdW": [9.8, 10.3, 10.6], "RPBE": [8.5, 9.2, 9.7], "range": [1.7, 1.4, 1.2], "range_without_RPBE": [0.4, 0.4, 0.3]}}}, "in_rev-vdW-DF2": {"apart": {"MoOCl*": "Mo to 3 Mo and 2 Si; O to 1 Mo and 1 Si", "MoO*": "Mo to 3 Mo and 3 Si; O to 1 Si", "Cl*": "Cl to 1 Mo and 1 Si"}, "along_the_path": {"before": {"eV_against_the_top_on_the_structures_mesh": -0.7, "parting_Mo1–Cl2_Å": 2.47, "bonded": "Mo to 3 Mo and 2 Si; Cl to 1 Mo; O to 1 Mo and 1 Si"}, "top": {"eV_against_the_top_on_the_structures_mesh": 0.0, "parting_Mo1–Cl2_Å": 3.73, "bonded": "Mo to 3 Mo and 2 Si; Cl to 1 Mo and 1 Si; O to 1 Mo and 1 Si"}, "after": {"eV_against_the_top_on_the_structures_mesh": -0.01, "parting_Mo1–Cl2_Å": 3.97, "bonded": "Mo to 3 Mo and 2 Si; Cl to 1 Mo and 1 Si; O to 1 Mo and 1 Si"}}, "at_the_top": {"bonds_to_the_slab_Å": {"Mo1–Si(s)": [2.48, 2.54], "Mo1–Mo(s)": [2.54, 2.64, 2.93], "Cl2–Si(s)": [2.46], "Cl2–Mo(s)": [2.61], "O3–Si(s)": [1.73], "O3–Mo(s)": [2.31]}, "own_bonds_Å": {"Mo1–O3": 2.02}, "bader_charge_e": -1.39, "bader_charges_e": {"Mo1": 0.56, "Cl2": -0.61, "O3": -1.33}, "work_function_eV": {"clean": 4.7, "with_it": 4.81}, "d_band_centre_of_the_bonded_atoms_when_clean_eV": -0.34, "largest_move_of_a_slab_atom_Å": 0.15, "wavenumbers_cm-1": "61i 82 116 172 182 189 202 449 505", "structure_Å": "Mo1 0.00 0.00 0.86; Cl2 -3.59 -0.15 1.85; O3 1.98 0.12 1.23; Mo(s) 1.03 -1.31 -1.55; Mo(s) -0.99 0.12 -1.58; Mo(s) 1.50 1.43 -0.62; Si(s) -0.96 2.23 0.11; Si(s) -1.00 -2.13 0.09; Mo(s) -3.36 -1.16 -0.54; Si(s) -4.98 0.78 0.04; Si(s) 3.11 -0.56 0.10"}}, "run_times": ["a search for a fragment's poses with the learned potential PET-MAD (75 atoms): 342 s on 16 vCPUs (AMD EPYC).", "a search for a step's saddles with the learned potential PET-MAD (75 atoms): 1,009 s on 16 vCPUs (AMD EPYC).", "rev-vdW-DF2 search for a saddle and its ends in our DFT code, with the learned potential PET-MAD choosing the steps, 2 runs (75 atoms): 288 to 895 s each on 16 vCPUs (AMD EPYC).", "rev-vdW-DF2 relaxation of a slab in our DFT code (72 atoms): 31 s on 16 vCPUs (AMD EPYC).", "rev-vdW-DF2 single point on a slab in our DFT code, with a search for lower electronic states, 3 runs (72 to 75 atoms): 19 to 394 s each on 16 vCPUs (AMD EPYC).", "r²SCAN+rVV10 single point on a slab in our DFT code, with a search for lower electronic states, 2 runs (72 to 75 atoms): 95 to 235 s each on 16 vCPUs (AMD EPYC).", "optB88-vdW single point on a slab in our DFT code, with a search for lower electronic states, 2 runs (72 to 75 atoms): 30 to 90 s each on 16 vCPUs (AMD EPYC).", "RPBE single point on a slab in our DFT code, with a search for lower electronic states, 2 runs (72 to 75 atoms): 39 to 48 s each on 16 vCPUs (AMD EPYC).", "searches for saddles and their ends with a learned potential, and not DFT (75 atoms): 11 s on one shared H100.", "rev-vdW-DF2 force constants of an adsorbate by finite differences in our DFT code (75 atoms): 313 s on 16 vCPUs (AMD EPYC)."]}